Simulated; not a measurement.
{"material": "amorphous SiO₂/largely crystalline HfO₂ with an oxide layer of 50% Ag and 50% Sn", "family": "dipole layers between amorphous silica and largely crystalline hafnia", "design": {"dopant": "Ag", "codopant": "Sn", "share": 50}, "added_cations_1e14_per_cm2": {"Ag": 3.63, "Sn": 3.63}, "method": "Learned potentials made this structure. NEP89 quenched the two films, and PET-MAD relaxed them, and then, with every mass set to 25 u, melted the middle of the stack at 5000 K, held it at 3200 K for 4.5 ps, cooled it to 1400 K in 9 ps and then to 100 K, and relaxed it. r²SCAN at 500 eV (PAW, Γ point, dipole correction) then relaxed it for up to 12 steps, towards 0.12 eV/Å. Atoms tagged 0 stayed where the potentials put them, and those tagged 2 moved as one body. The undoped stacks' and crystalline oxides' values were calculated beforehand in the DFT code, with the same PAW files. A threshold shift is the vacuum step of a blank, which is the same stack with a layer of HfO₂, less this stack's.", "check_against_measurements": "This method missed its check: for six elements, differences between mean shifts were 0.32 V off, where 0.25 was allowed and predicting no change gives 0.44. That supports a large change's direction, and not its size. The other quantities are unchecked. No measured shift was compared for Ag. No measured shift was compared for Sn.", "limits": "There is no silicon channel, gate metal or fixed charge, and the layer was put at the interface by hand. The potentials have no explicit long-range electrostatics. PET-MAD's energies favour large dipoles more than r²SCAN's do, so it probably exaggerates differences between layers. The slab's free faces can set its gap. The melt's height is fixed by an assumed volume for each oxide, which the added thickness mostly repeats.", "note": "This is one small glass. Its step scatters from glass to glass by 0.6 to 1.2 V, depending on the layer, so only the mean of many is a prediction. A state's shares are as the DFT code divides it among the atoms, and another division would give other shares.", "zero_of_the_shifts": "The blank only adds HfO₂ to HfO₂, which should shift nothing, yet its vacuum step lies 0.26 ± 0.05 V from that of the stack with no layer, for an unknown cause. So the zero of these shifts is unsure by about that much, and those from the blank were mostly more negative than the measured ones.", "threshold_shift_of_all_cells_V": {"mean": -0.548, "standard_error": 0.089, "cells": 108, "mean_from_the_stack_with_no_layer": -0.274}, "left_out_of_the_mean_because": "the gap was under 0.2 eV", "r2SCAN": {"vacuum_step_hafnia_less_silica_eV": -0.917, "slab_gap_eV": 0.035, "highest_filled_state_shares": {"Si": 0.03, "O": 0.54, "Hf": 0.0, "Sn": 0.0, "Ag": 0.42}, "lowest_empty_state_shares": {"Si": 0.02, "O": 0.53, "Hf": 0.01, "Sn": 0.04, "Ag": 0.4}, "threshold_shift_V": -0.324, "largest_force_left_eV_per_angstrom": 0.155, "dopants": {"Ag": {"effective_coordination_number": 3.13, "oxygen_bond_angstrom": 2.287, "share_of_its_oxygens_on_Si": 0.79, "share_of_its_oxygens_on_Hf": 0.36}, "Sn": {"effective_coordination_number": 4.42, "oxygen_bond_angstrom": 2.011, "share_of_its_oxygens_on_Si": 0.41, "share_of_its_oxygens_on_Hf": 0.59}}, "Si_O_Si_bridges": 41, "oxygens_on_one_Si": 14, "O_O_bonds": 0}, "structure_from_the_learned_potentials": {"cell_angstrom": [10.5, 10.5, 29.0], "elements": "Si Si O O O O Si Si O Si Si Si O O Si O O O O O Si Si Si O Si Si O O Si Si O Si O O O O O Si Si O O O O O O O O O O O Si O Si O O O Si O O O Si O O O O O O O O Si Si O O O O O Hf Hf Hf O O O Hf O O O O O Hf O Hf O Hf O O O O Hf O O Hf O Hf Hf Hf O O Hf Hf O Hf O O O O O Hf O O O O O Hf Hf Hf O Hf O Hf O O O O O O Hf O O O O O Hf O Hf Sn O O O O Sn O Sn Ag O O O Sn Ag Ag O O Ag", "tags": "111011101000100000101010100111110001000011100110010010100101111001100101112111111212122221212121122212221112112222121112212121122211112222221121111111111111111111", "positions_angstrom": [[3.336, 1.979, 15.979], [8.263, 0.892, 9.303], [2.029, 5.764, 9.781], [2.651, 1.291, 7.342], [4.061, 8.825, 14.992], [3.238, 0.803, 14.88], [2.723, 9.785, 15.015], [8.625, 1.405, 6.232], [0.733, 3.526, 13.158], [2.862, 2.906, 7.272], [1.826, 6.92, 8.625], [10.411, 3.842, 6.183], [1.762, 9.481, 13.756], [6.499, 3.457, 7.506], [7.624, 4.631, 7.55], [4.256, 3.054, 6.351], [7.015, 5.874, 6.726], [8.949, 10.359, 5.81], [4.081, 4.533, 11.12], [7.37, 8.236, 5.684], [0.205, 0.057, 11.025], [3.783, 0.12, 7.38], [2.792, 4.325, 10.136], [3.461, 9.398, 6.348], [7.272, 7.271, 11.736], [7.291, 8.768, 8.89], [8.755, 1.414, 7.876], [10.092, 4.843, 15.025], [0.344, 3.052, 11.691], [8.016, 3.829, 10.363], [3.079, 4.522, 18.062], [0.306, 8.826, 13.506], [2.096, 7.242, 5.479], [6.136, 8.044, 8.0], [7.091, 1.838, 5.746], [8.503, 6.284, 11.983], [9.135, 4.276, 7.096], [0.604, 6.722, 5.966], [6.324, 7.329, 6.537], [3.176, 3.6, 8.731], [1.895, 2.804, 16.09], [0.016, 9.208, 11.935], [7.82, 2.246, 10.032], [7.843, 4.937, 9.114], [9.776, 2.42, 5.601], [7.473, 8.101, 10.34], [1.551, 8.351, 9.288], [1.421, 3.504, 6.766], [3.222, 7.095, 7.802], [9.53, 3.849, 11.036], [3.409, 7.758, 6.324], [8.639, 8.682, 7.931], [0.131, 6.366, 15.244], [4.869, 7.239, 5.815], [3.404, 8.62, 11.12], [10.0, 7.893, 5.702], [8.78, 8.806, 6.283], [1.675, 0.112, 10.366], [7.026, 10.352, 9.138], [0.438, 7.197, 13.79], [5.5, 4.911, 11.911], [5.633, 4.667, 13.496], [1.63, 3.397, 10.763], [5.224, 0.85, 7.155], [3.758, 9.966, 8.84], [0.03, 1.465, 11.816], [6.742, 4.042, 11.316], [0.204, 5.249, 5.346], [0.657, 6.54, 7.584], [2.693, 9.384, 9.968], [5.748, 2.313, 6.634], [9.473, 0.072, 9.98], [3.414, 6.311, 19.782], [8.656, 2.77, 19.636], [7.672, 2.766, 23.649], [7.196, 3.362, 16.007], [7.239, 6.3, 18.295], [4.513, 4.54, 19.496], [4.487, 8.029, 19.536], [6.594, 6.716, 15.906], [3.397, 2.722, 19.784], [2.422, 6.271, 23.642], [9.717, 8.05, 19.57], [10.114, 2.769, 23.592], [0.568, 4.428, 18.035], [7.674, 6.265, 23.644], [2.416, 9.77, 23.646], [10.068, 8.022, 21.635], [8.819, 8.018, 23.221], [7.061, 8.185, 13.101], [6.232, 9.766, 22.121], [8.642, 6.294, 19.846], [8.82, 1.015, 23.224], [0.648, 8.023, 18.192], [7.345, 4.512, 21.832], [5.92, 9.773, 19.941], [8.665, 9.876, 19.696], [3.566, 1.017, 23.222], [4.818, 1.016, 21.637], [7.347, 1.014, 21.835], [1.897, 2.853, 18.343], [4.819, 8.015, 21.635], [3.566, 8.019, 23.218], [3.568, 4.518, 23.223], [9.798, 1.071, 19.506], [8.507, 1.086, 17.784], [0.682, 6.199, 19.965], [0.982, 6.271, 22.115], [7.237, 9.878, 18.16], [5.997, 1.073, 17.983], [6.232, 6.265, 22.12], [7.346, 8.017, 21.833], [4.818, 4.516, 21.638], [10.07, 1.017, 21.636], [5.742, 8.092, 17.932], [10.115, 6.27, 23.589], [1.84, 6.186, 18.181], [3.392, 1.46, 17.558], [5.952, 2.838, 19.874], [2.096, 8.021, 21.827], [2.097, 1.02, 21.83], [0.678, 9.776, 20.038], [6.231, 2.763, 22.122], [7.251, 2.843, 18.008], [0.98, 9.77, 22.116], [8.269, 8.04, 18.098], [4.635, 1.109, 19.426], [10.11, 9.77, 23.591], [0.983, 2.769, 22.118], [2.421, 2.77, 23.647], [7.278, 9.648, 16.116], [4.078, 5.711, 15.678], [9.297, 7.092, 15.781], [5.794, 4.65, 17.889], [4.857, 9.766, 23.589], [8.819, 4.514, 23.219], [4.863, 2.766, 23.595], [4.865, 6.27, 23.595], [7.668, 9.766, 23.654], [2.097, 4.519, 21.832], [5.963, 6.313, 19.932], [9.744, 4.541, 19.536], [10.069, 4.515, 21.633], [7.9, 8.215, 14.988], [0.166, 2.939, 14.974], [9.547, 9.383, 14.355], [5.836, 6.468, 11.554], [1.798, 9.647, 16.297], [8.349, 4.65, 18.014], [4.645, 7.45, 16.293], [1.392, 6.369, 16.206], [1.773, 9.696, 18.242], [8.201, 4.904, 13.762], [0.799, 1.016, 18.132], [3.244, 7.781, 17.769], [4.554, 2.858, 15.559], [5.619, 4.486, 15.543], [4.717, 8.56, 12.739], [0.14, 6.367, 11.378], [3.421, 9.859, 19.382], [0.674, 2.784, 20.025], [9.257, 0.801, 15.634]]}, "structure_after_r2SCAN": {"cell_angstrom": [10.5, 10.5, 29.0], "elements": "Si Si O O O O Si Si O Si Si Si O O Si O O O O O Si Si Si O Si Si O O Si Si O Si O O O O O Si Si O O O O O O O O O O O Si O Si O O O Si O O O Si O O O O O O O O Si Si O O O O O Hf Hf Hf O O O Hf O O O O O Hf O Hf O Hf O O O O Hf O O Hf O Hf Hf Hf O O Hf Hf O Hf O O O O O Hf O O O O O Hf Hf Hf O Hf O Hf O O O O O O Hf O O O O O Hf O Hf Sn O O O O Sn O Sn Ag O O O Sn Ag Ag O O Ag", "tags": "111011101000100000101010100111110001000011100110010010100101111001100101112111111212122221212121122212221112112222121112212121122211112222221121111111111111111111", "positions_angstrom": [[2.782, 2.82, 15.829], [8.175, 0.974, 9.284], [1.994, 5.789, 9.774], [2.651, 1.291, 7.342], [3.732, 9.846, 14.864], [2.616, 1.716, 14.652], [2.298, 10.639, 14.846], [8.625, 1.405, 6.232], [0.574, 3.879, 13.063], [2.862, 2.906, 7.272], [1.826, 6.92, 8.625], [10.411, 3.842, 6.183], [1.39, 10.073, 13.647], [6.499, 3.457, 7.506], [7.624, 4.631, 7.55], [4.256, 3.054, 6.351], [7.015, 5.874, 6.726], [8.949, 10.359, 5.81], [4.006, 4.614, 11.088], [7.37, 8.236, 5.684], [0.168, 0.263, 10.944], [3.783, 0.12, 7.38], [2.734, 4.36, 10.092], [3.461, 9.398, 6.348], [7.095, 7.451, 11.756], [7.291, 8.768, 8.89], [8.755, 1.414, 7.876], [9.618, 5.392, 14.788], [0.261, 3.219, 11.646], [7.903, 3.867, 10.364], [2.507, 5.447, 17.831], [-0.004, 9.3, 13.405], [2.096, 7.242, 5.479], [6.136, 8.044, 8.0], [7.091, 1.838, 5.746], [8.217, 6.406, 12.3], [9.135, 4.276, 7.096], [0.604, 6.722, 5.966], [6.324, 7.329, 6.537], [3.176, 3.6, 8.731], [1.379, 3.694, 15.93], [-0.134, 9.412, 11.797], [7.646, 2.302, 10.016], [7.843, 4.937, 9.114], [9.776, 2.42, 5.601], [7.56, 8.123, 10.351], [1.552, 8.366, 9.275], [1.421, 3.504, 6.766], [3.222, 7.095, 7.802], [9.412, 3.937, 11.008], [3.409, 7.758, 6.324], [8.639, 8.682, 7.931], [-0.344, 6.922, 15.108], [4.869, 7.239, 5.815], [3.207, 8.848, 11.23], [10.0, 7.893, 5.702], [8.78, 8.806, 6.283], [1.602, 0.244, 10.22], [7.026, 10.352, 9.138], [0.078, 7.685, 13.688], [5.394, 5.123, 11.784], [5.493, 5.107, 13.417], [1.563, 3.461, 10.727], [5.224, 0.85, 7.155], [3.758, 9.966, 8.84], [0.028, 1.627, 11.822], [6.656, 4.193, 11.337], [0.204, 5.249, 5.346], [0.657, 6.54, 7.584], [2.608, 9.478, 9.928], [5.748, 2.313, 6.634], [9.428, 0.271, 9.952], [2.764, 7.24, 19.631], [8.0, 3.696, 19.457], [7.007, 3.737, 23.423], [6.72, 4.334, 15.723], [6.663, 7.255, 18.052], [3.894, 5.483, 19.283], [3.901, 8.94, 19.304], [6.086, 7.567, 15.806], [2.785, 3.651, 19.57], [1.757, 7.242, 23.416], [9.137, 8.984, 19.323], [9.448, 3.74, 23.366], [-0.024, 5.369, 17.878], [7.009, 7.236, 23.418], [1.75, 10.741, 23.42], [9.402, 8.992, 21.409], [8.153, 8.989, 22.996], [6.812, 8.512, 12.996], [5.566, 10.737, 21.895], [8.007, 7.272, 19.608], [8.154, 1.986, 22.998], [0.144, 8.975, 17.981], [6.679, 5.483, 21.606], [5.289, 10.724, 19.705], [8.028, 10.801, 19.414], [2.9, 1.988, 22.996], [4.152, 1.987, 21.411], [6.682, 1.984, 21.61], [1.298, 3.801, 18.166], [4.153, 8.986, 21.409], [2.9, 8.99, 22.993], [2.903, 5.489, 22.997], [9.174, 2.01, 19.291], [7.911, 2.068, 17.541], [0.012, 7.177, 19.748], [0.317, 7.242, 21.89], [6.634, 10.79, 17.908], [5.417, 1.999, 17.769], [5.567, 7.236, 21.894], [6.68, 8.988, 21.608], [4.152, 5.487, 21.413], [9.404, 1.988, 21.41], [5.201, 9.114, 17.685], [9.449, 7.241, 23.363], [1.264, 7.114, 18.045], [2.792, 2.288, 17.392], [5.329, 3.81, 19.61], [1.43, 8.992, 21.601], [1.432, 1.991, 21.604], [0.025, 10.77, 19.787], [5.566, 3.734, 21.896], [6.675, 3.754, 17.885], [0.314, 10.741, 21.89], [7.76, 8.955, 17.756], [4.035, 2.013, 19.215], [9.444, 10.741, 23.365], [0.317, 3.74, 21.892], [1.755, 3.741, 23.421], [6.883, 10.546, 15.822], [3.617, 6.708, 15.11], [8.787, 7.605, 15.607], [5.175, 5.576, 17.58], [4.191, 10.737, 23.363], [8.154, 5.485, 22.993], [4.197, 3.737, 23.369], [4.199, 7.241, 23.369], [7.002, 10.737, 23.428], [1.431, 5.49, 21.606], [5.32, 7.258, 19.642], [9.117, 5.497, 19.339], [9.403, 5.486, 21.407], [7.522, 8.916, 14.91], [-0.269, 3.452, 14.801], [9.195, 9.904, 14.159], [5.708, 6.663, 11.368], [1.384, 10.501, 16.135], [7.724, 5.567, 17.824], [4.139, 8.336, 16.056], [0.899, 7.064, 16.058], [1.153, 10.718, 18.044], [7.599, 5.28, 14.025], [0.165, 1.986, 17.869], [2.787, 8.509, 17.514], [4.045, 3.674, 15.481], [4.986, 5.361, 15.455], [4.666, 9.086, 12.639], [-0.114, 6.554, 11.56], [2.805, 10.743, 19.146], [0.023, 3.717, 19.793], [8.569, 1.509, 15.356]]}, "run_times": ["melt and quench of 2 cells with the learned potential PET-MAD, 64 runs (162 atoms): 2,588 to 4,811 s each on 4 vCPUs (AMD EPYC, Intel Xeon).", "r²SCAN relaxation, 127 runs (162 atoms): 123 to 1,212 s each on 16 vCPUs (AMD EPYC, Intel Xeon).", "HSE06 single point, 3 runs (162 atoms): 427 to 565 s each on 16 vCPUs (AMD EPYC)."]}